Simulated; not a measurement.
{"formula": "Y3AuAl3Sn2", "space_group": "P-62m", "property": "Mössbauer parameters", "of": {"nucleus": "197Au"}, "method": {"name": "r²SCAN", "program": "dft", "known_error": "Those of linear gold(I) were 11 to 38% too small, and those of square-planar gold(III) up to 1.9 mm/s off, most of all where the measured one is near zero."}, "notes": ["Spin–orbit coupling is left out, which can move the gradients at and beside Au and Sn. In our tests it moved some heavy elements' by next to nothing, and Bi's in Bi₂Se₃ by over half.", "The line was fitted to shifts from −1.47 to +2.45 mm/s, so one outside that range may be further off."], "values": {"sites": {"Au": {"isomer_shift_mm_per_s": null, "quadrupole_splitting_mm_per_s": -0.81, "Vzz_1e21_V_per_m2": -7.62, "asymmetry": 0, "Vzz_axis": "along c"}}}, "structure": {"cell": {"a": 7.323, "c": 4.351}, "sites": [["Y", "3f", 0.3995, 0, 0], ["Au", "1a", 0, 0, 0], ["Al", "3g", 0.7744, 0, 0.5], ["Sn", "2d", "1/3", "2/3", 0.5]], "relaxed_in": "r²SCAN", "starting_structure": "a calculated one from the Alexandria database"}, "ground_state": {"method": "r²SCAN", "program": "dft", "energy_above_hull_meV_per_atom": 42, "magnetic_order": "none"}, "notes_on_the_results": {"notes": ["The parameters are for atoms at rest. Velocities are for the γ ray of 77.3 keV. The splitting has the sign of eQVzz, for the ground level's tabulated quadrupole moment Q of +547 mb (Stone, IAEA, INDC(NDS)-0833, 2021).", "At Au the isomer shift comes out as +4.46 mm/s.", "By Löwdin's projections in the DFT code, Au's d orbitals hold 9.52 electrons, and dxy + dx²−y² − (dxz + dyz)/2 − dz² is +0.03, with z along the axis of Vzz. These counts move charge from anions to cations, so they compare only between sites with like neighbours, and to about 0.03 electron. A positive imbalance makes Vzz more positive, but uneven p orbitals, which aren't counted, often outweigh it.", "The isomer shift is against a source in Pt, from the density at the nucleus by a straight line that is fitted to the measured shifts of 12 sites. It misses those by nearly a fifth of their range, so the shift isn't given as a value."]}, "run_times": {"this_property": ["r²SCAN single point with electric field gradients (9 atoms, 2,299 k-points): 55 s on 4 vCPUs (Intel Xeon).", "r²SCAN single point with electric field gradients on a coarser k-mesh as a check (9 atoms, 1,215 k-points): 61 s on 4 vCPUs (Intel Xeon).", "r²SCAN single point (9 atoms, 588 k-points): 16 s on 4 vCPUs (AMD EPYC).", "Together these used 8.8 vCPU-minutes."]}}